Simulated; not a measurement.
{"formula": "Am2Ge2O7", "space_group": "Fd-3m", "property": "phonon spectrum", "method": {"name": "harmonic phonons by finite displacements in r²SCAN", "program": "The DFT code for the forces and phonopy 4.13 for the interpolation, with our own scripts for the force constants and sums", "known_error": "In our tests of r²SCAN on magnetic insulators, mostly with a U, the highest optical frequency at Γ, without any longitudinal shift, was typically 1% from the measured one and at worst 35% (17 crystals), and the entropy, which lacks the spins' part, up to 22% too low (4)."}, "notes": ["The force constants are from frozen waves at 3 distinct wavevectors, on a superlattice that is at least 14 Å across.", "The LO–TO splitting is from Born charges and ε∞ found by perturbation theory with PBEsol+U, on the crystal as relaxed in PBEsol+U, with a U of 4 eV on Am, so the longitudinal modes and the highest frequency are less sure than the rest.", "The sums over the modes are given whether or not the crystal survives to each temperature, and leave out anharmonicity, thermal expansion and the spins' part.", "An instability between the calculated wavevectors could be missed, as could a weak one to a uniform strain.", "The Debye temperature is that of a Debye spectrum with the same mean frequency, and can lie far from the usual one, which rests on the sound waves.", "The dispersion's lines are in the reciprocal axes of the conventional cell, and run from Γ up to the wave that doubles the primitive cell. A point with * is interpolated, which is least sure for the lowest branches, and can make a real mode imaginary. At ζ = 0 the longitudinal modes have their shift for that direction.", "The vibrations are calculated without spin–orbit coupling, which can shift them with such heavy atoms.", "We haven't tested the vibrations of any compound of Np, Pu, Am or Cm against measurement.", "The remaining notes are on the crystal's structure and ground state.", "Nearly all the compounds of Am from which the hull is built are copies of like elements' compounds, so a missing competing phase is likelier than usual.", "A partly filled 5f shell has several states in r²SCAN, and a calculation can end in one that is up to 0.1 eV per atom above the lowest, with another gap and another ranking of the magnetic orders. In our tests against measurement, r²SCAN bound trivalent americium too weakly, by about 0.8 eV for each Am atom, and tetravalent by 0.4. So it can make americium divalent where it really isn't.", "The ground state's moments on americium are the spins alone, without the orbital moments that spin–orbit coupling brings. In trivalent americium, the usual kind, the orbital moment cancels the spin, so americium may really have no moment.", "r²SCAN puts the filled 5f levels of americium too high and the empty ones too low, so the real gap may be much wider than r²SCAN's, as it was by 1.5 to 2 eV in our tests of three dioxides.", "The ground state's two gaps alone don't show whether spin–orbit coupling has inverted the bands.", "With spin–orbit coupling a gap in r²SCAN is usually too narrow, unless the bands are inverted, so it needn't be nearer the real one than the gap without.", "r²SCAN can choose the wrong magnetic order, or give one to a crystal that really has none."], "structure": {"origin_choice": 2, "cell": {"a": 10.105}, "sites": [["Am", "16c", 0, 0, 0], ["Ge", "16d", 0.5, 0.5, 0.5], ["O", "8a", 0.125, 0.125, 0.125], ["O", "48f", 0.4267, 0.125, 0.125]], "relaxed_in": "r²SCAN", "starting_structure": "a guess, made by putting other elements into another crystal's structure, with its cell estimated from like compounds, by learned potentials and a fit to DFT's volumes"}, "values": {"has_imaginary_modes": false, "highest_frequency_cm-1": 709, "optical_frequencies_at_gamma_cm-1": [62, 62, 62, 87, 87, 106, 106, 106, 128, 128, 128, 194, 194, 194, 229, 259, 259, 259, 268, 268, 291, 291, 291, 291, 308, 308, 308, 337, 337, 337, 357, 357, 357, 367, 367, 414, 414, 418, 418, 418, 436, 436, 436, 444, 444, 444, 450, 450, 450, 536, 536, 536, 547, 549, 549, 549, 550, 627, 627, 627, 689, 689, 689], "frequencies_at_zone_boundary_cm-1": {"L": [64, 64, 64, 71, 71, 93, 93, 108, 108, 109, 137, 137, 141, 187, 200, 205, 222, 228, 228, 234, 234, 273, 273, 279, 279, 281, 293, 309, 323, 323, 324, 330, 330, 332, 332, 380, 380, 382, 382, 413, 429, 429, 434, 436, 439, 439, 441, 453, 453, 496, 496, 518, 530, 530, 530, 540, 541, 541, 551, 590, 599, 599, 628, 698, 698, 699], "X": [69, 69, 79, 79, 82, 82, 100, 100, 111, 111, 147, 147, 175, 175, 216, 216, 217, 217, 218, 218, 241, 241, 276, 276, 284, 284, 308, 308, 311, 311, 327, 327, 331, 331, 353, 353, 379, 379, 382, 382, 414, 414, 424, 424, 452, 452, 453, 453, 492, 492, 509, 509, 527, 527, 535, 535, 545, 545, 555, 555, 613, 613, 651, 651, 708, 708]}, "dispersion_cm-1": {"(ζ, 0, 0)": {"ζ = 0": [0, 0, 0, 62, 62, 62, 87, 87, 106, 106, 106, 128, 128, 134, 194, 194, 194, 229, 259, 259, 268, 268, 276, 291, 291, 291, 291, 308, 308, 308, 337, 337, 337, 357, 357, 367, 367, 413, 414, 414, 418, 418, 436, 436, 436, 437, 444, 444, 444, 450, 450, 528, 536, 536, 536, 547, 549, 549, 550, 618, 627, 627, 627, 689, 689, 689], "ζ = 1/2*": [49, 49, 68, 70, 70, 85, 86, 98, 107, 107, 129, 138, 138, 154, 197, 197, 209, 214, 246, 246, 262, 264, 279, 282, 285, 285, 305, 309, 317, 317, 325, 333, 335, 335, 350, 350, 371, 394, 394, 399, 410, 429, 436, 436, 440, 448, 451, 451, 465, 465, 479, 529, 529, 529, 531, 540, 540, 544, 551, 609, 618, 618, 622, 679, 700, 700], "ζ = 1": [69, 69, 79, 79, 82, 82, 100, 100, 111, 111, 147, 147, 175, 175, 216, 216, 217, 217, 218, 218, 241, 241, 276, 276, 284, 284, 308, 308, 311, 311, 327, 327, 331, 331, 353, 353, 379, 379, 382, 382, 414, 414, 424, 424, 452, 452, 453, 453, 492, 492, 509, 509, 527, 527, 535, 535, 545, 545, 555, 555, 613, 613, 651, 651, 708, 708]}, "(ζ, ζ, 0)": {"ζ = 0": [0, 0, 0, 62, 62, 62, 87, 87, 106, 106, 106, 128, 128, 134, 194, 194, 194, 229, 259, 259, 268, 268, 276, 291, 291, 291, 291, 308, 308, 308, 337, 337, 337, 357, 357, 367, 367, 413, 414, 414, 418, 418, 436, 436, 436, 437, 444, 444, 444, 450, 450, 528, 536, 536, 536, 547, 549, 549, 550, 618, 627, 627, 627, 689, 689, 689], "ζ = 1/2*": [61, 66, 67, 72, 79, 86, 95, 104, 105, 108, 141, 141, 153, 171, 196, 201, 203, 221, 233, 258, 258, 260, 268, 269, 270, 290, 305, 314, 314, 320, 322, 327, 332, 335, 345, 357, 371, 382, 400, 401, 424, 428, 430, 437, 439, 440, 452, 455, 462, 477, 498, 522, 523, 529, 530, 542, 545, 551, 553, 570, 602, 620, 626, 683, 698, 707], "ζ = 1": [69, 69, 79, 79, 82, 82, 100, 100, 111, 111, 147, 147, 175, 175, 216, 216, 217, 217, 218, 218, 241, 241, 276, 276, 284, 284, 308, 308, 311, 311, 327, 327, 331, 331, 353, 353, 379, 379, 382, 382, 414, 414, 424, 424, 452, 452, 453, 453, 492, 492, 509, 509, 527, 527, 535, 535, 545, 545, 555, 555, 613, 613, 651, 651, 708, 708]}, "(ζ, ζ, ζ)": {"ζ = 0": [0, 0, 0, 62, 62, 62, 87, 87, 106, 106, 106, 128, 128, 134, 194, 194, 194, 229, 259, 259, 268, 268, 276, 291, 291, 291, 291, 308, 308, 308, 337, 337, 337, 357, 357, 367, 367, 413, 414, 414, 418, 418, 436, 436, 436, 437, 444, 444, 444, 450, 450, 528, 536, 536, 536, 547, 549, 549, 550, 618, 627, 627, 627, 689, 689, 689], "ζ = 1/4*": [42, 42, 63, 69, 69, 78, 90, 90, 107, 107, 124, 133, 133, 153, 191, 204, 204, 219, 253, 253, 262, 268, 268, 285, 290, 290, 292, 309, 315, 315, 331, 334, 334, 343, 343, 369, 369, 398, 398, 412, 421, 421, 435, 436, 442, 443, 443, 451, 451, 470, 470, 526, 530, 533, 533, 545, 547, 547, 551, 602, 613, 613, 627, 694, 694, 694], "ζ = 1/2": [64, 64, 64, 71, 71, 93, 93, 108, 108, 109, 137, 137, 141, 187, 200, 205, 222, 228, 228, 234, 234, 273, 273, 279, 279, 281, 293, 309, 323, 323, 324, 330, 330, 332, 332, 380, 380, 382, 382, 413, 429, 429, 434, 436, 439, 439, 441, 453, 453, 496, 496, 518, 530, 530, 530, 540, 541, 541, 551, 590, 599, 599, 628, 698, 698, 699]}}, "density_of_states": {"bin_width_cm-1": 40, "percent_of_modes": [0, 7, 8, 4, 4, 6, 8, 8, 9, 5, 8, 7, 3, 11, 2, 4, 1, 4]}, "mean_frequency_cm-1": 348, "mean_frequency_by_element_cm-1": {"Am": 113, "Ge": 257, "O": 440}, "debye_temperature_of_the_mean_frequency_K": 667, "widest_gap_cm-1": 0, "zero_point_energy_meV_per_atom": 64.6, "vibrational_free_energy_meV_per_atom": {"50 K": 64, "100 K": 63, "200 K": 54, "298 K": 37, "600 K": -50, "1000 K": -222}, "vibrational_entropy_J_per_K_mol_atoms": {"50 K": 1.5, "100 K": 5.0, "200 K": 12.8, "298 K": 19.7, "600 K": 34.8, "1000 K": 47.0}, "isochoric_heat_capacity_J_per_K_mol_atoms": {"50 K": 3.0, "100 K": 7.5, "200 K": 15.2, "298 K": 19.3, "600 K": 23.3, "1000 K": 24.3}, "isochoric_specific_heat_at_298_K_J_per_g_K": 0.286, "mean_on_site_force_constant_N_per_m": {"Am": 261, "Ge": 325, "O": 200}, "rms_displacement_along_one_axis_at_298_K_Å": {"Am": 0.064, "Ge": 0.054, "O": 0.069}, "rms_displacement_along_one_axis_at_0_K_Å": {"Am": 0.028, "Ge": 0.033, "O": 0.052}}, "ground_state": {"method": "r²SCAN", "program": "dft", "energy_above_hull_meV_per_atom": 0, "magnetic_order": "ferromagnetic"}, "notes_on_the_results": {"notes": ["The optical frequencies at Γ are without the shift of the longitudinal modes, which takes none above the highest.", "The zone's boundary is listed only where a wave doubles the cell. The softest mode there has 100% of its kinetic energy on Am, and moves the atoms mostly across the wavevector. Am moves furthest.", "The spectrum has no gap wider than 6 cm⁻¹.", "The forces are those of its calculated ferromagnetic order at 0 K."]}, "run_times": {"this_property": ["r²SCAN single point (22 atoms, 6×6×6 k-mesh, spin-polarised): 1.8 min on 4 vCPUs (Intel Xeon).", "r²SCAN single point, 19 runs (spin-polarised): from 3.4 min (22 atoms, 6×6×6 k-mesh) to 20 min (44 atoms, 108 k-points) on 16 vCPUs, summing to 3.3 h.", "PBEsol+U single point, 5 runs (22 atoms, spin-polarised): from 10 s (3×3×3 k-mesh, light settings) to 41 s (4×4×4 k-mesh) on 4 vCPUs (Intel Xeon), summing to 2.0 min.", "PBEsol+U search for the lowest filling of the orbitals, 2 runs (22 atoms, 2×2×2 k-mesh, spin-polarised, light settings): 9 s each on 4 vCPUs (Intel Xeon).", "PBEsol+U relaxation (22 atoms, 4×4×4 k-mesh, spin-polarised, 5 steps): 76 s on 4 vCPUs (Intel Xeon).", "PBEsol+U single point with band energies (22 atoms, 6×6×6 k-mesh, bands at 21 k-points, spin-polarised): 24 s on 16 vCPUs (Intel Xeon).", "PBEsol+U single point with band energies (22 atoms, 6×6×6 k-mesh, bands at 2 k-points, spin-polarised): 62 s on 4 vCPUs (Intel Xeon).", "PBEsol+U DFPT permittivity and Born charges with their ground state (22 atoms, 5×5×5 k-mesh, 6×6×6 k-mesh for the field's response in a reduced basis, spin-polarised): 3.7 min on 16 vCPUs (Intel Xeon).", "phonopy, phonon spectrum and thermal properties from given force constants (22 atoms): 4 s on 4 vCPUs (AMD EPYC).", "phonopy, phonon density of states from given force constants (22 atoms): 3 s on 4 vCPUs (AMD EPYC).", "phonopy, phonon dispersion from given force constants (22 atoms): 2 s on 4 vCPUs (AMD EPYC).", "Together these used 55 vCPU-hours."]}}